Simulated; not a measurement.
{"formula": "Mo2SiP", "space_group": "Imm2", "property": "orbital make-up of the electronic states", "method": {"name": "r²SCAN, with Löwdin's projections of the states", "program": "our DFT code", "known_error": "In our tests on 61 crystals, our DFT code and VASP agreed within 0.05 eV on a centre and 1 point on a share nine times in ten, but another choice of orbitals often changes a share by 10 to 60% of itself, and typically moves a centre by 0.1 eV, or by 0.3 for an early metal's d and 0.7 for a metal's p."}, "notes": ["Our DFT code projects the states on free atoms' orbitals, made orthogonal by Löwdin's method, and our own script averages over energy, so counts and shares are approximate.", "A shell's centre is the mean energy of the middle 80% of its filled states, over all its element's atoms, and its marks are the means around their 10% and 90% points. Its count includes its share of the bonds, so a formally empty shell has one too.", "Energies are from the Fermi level, and states are counted down to −17 eV. A shell may have gaps between its marks, so its centre is a mean and needn't be a level. Weight in a distant band can pull a mark far out, and the centre too.", "Densities of states are of both spins, and are converged to about 5%, except beside narrow peaks and in dips. Those at the Fermi level are averaged over about 0.1 eV, so beside a steep edge they take in its tail.", "The rest of the states lies in shells that aren't named, such as most elements' outer s, or in no orbital, as between the atoms. Most metals' empty p shells aren't projected on, so their neighbours' counts and shares take in part of that weight."], "values": {"filled_shells": {"Mo 4d": {"electrons_per_atom": 5.5, "centre_eV": -3.13, "lower_mark_eV": -7.1, "upper_mark_eV": -1.0}, "Si 3p": {"electrons_per_atom": 2.6, "centre_eV": -3.78, "lower_mark_eV": -6.9, "upper_mark_eV": -1.7}, "P 3p": {"electrons_per_atom": 3.4, "centre_eV": -4.83, "lower_mark_eV": -7.0, "upper_mark_eV": -2.5}}, "states_at_the_fermi_level_per_eV_per_atom": 0.51, "mean_states_per_eV_per_atom_in_ranges_from_the_fermi_level": {"−1.5 to 0 eV": 0.37, "−0.3 to 0 eV": 0.42, "0 to 0.3 eV": 0.6, "0 to 1.5 eV": 0.56}, "shares_at_the_fermi_level_percent": {"Mo 4d": 83, "P 3p": 7, "Si 3p": 6, "the rest": 4}, "states_at_the_fermi_level_per_eV_per_atom_of_its_element": {"Mo 4d": 0.85, "Si 3p": 0.13, "P 3p": 0.13}}, "structure": {"cell": {"a": 3.242, "b": 3.309, "c": 10.961}, "sites": [["Mo", "2a", 0, 0, 0], ["Mo", "2b", 0, 0.5, 0.2463], ["Si", "2a", 0, 0, 0.4195], ["P", "2b", 0, 0.5, 0.6681]], "relaxed_in": "r²SCAN", "starting_structure": "a calculated one from the Alexandria database"}, "ground_state": {"method": "r²SCAN", "program": "our DFT code", "energy_above_hull_meV_per_atom": 100, "magnetic_order": "none"}, "notes_on_the_results": {"notes": ["Within 1.5 eV of the Fermi level the density of states, per eV and atom and averaged over about 0.1 eV, is highest (0.95) at the lower end of that range. Within 1.5 eV of the Fermi level it is lowest (0.13) at −0.85 eV."]}, "run_times": {"this_property": ["Our DFT code, r²SCAN single point with density of states (4 atoms, 11×11×11 k-mesh, 21×21×21 k-mesh for the density of states): 43 s on 16 vCPUs (Intel Xeon)."]}}